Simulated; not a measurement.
{"material": "monolayer MoSSe (Se side down) on Au(111)", "family": "contacts to monolayer semiconductors", "design": {"channel": "Se-down-MoSSe", "contact": "Au", "face": null}, "system": "monolayer MoSSe (Se side down) on Au(111)", "channel": "MoSSe (Se side down)", "contact": "Au", "contact_structure": "fcc", "contact_face": "(111)", "method": "One unstrained sheet on a slab of the contact, relaxed in r²SCAN+rVV10 by our DFT code, with 0.1 eV of Gaussian smearing, from a structure that the learned potential PET-MAD had chosen and relaxed. The free sheet's HSE06 band edges, with spin–orbit shifts from r²SCAN in VASP, are placed by the electrostatic potential at the sheet's innermost atoms. The values are the cells' weighted mean.", "check_against_measurements": {"summary": "Against published spectra of 18 monolayers on clean conductors (such as those of Bruix et al.), hole barriers were 0.20 eV off (root mean square, and 0.64 at worst), and the change from one channel to another 0.13 eV off, while three monolayer transistors' electron barriers (Xing et al. and Liu et al.) were 0.16 to 0.63 eV under the calculated ones. The change from one contact to another is much less sure: in those spectra it was 0.23 eV off, no better than predicting no change (0.20), and in devices, mostly of thicker flakes that were calculated as one sheet, it was 0.34 eV off against 0.42, a gain that rests on one laboratory's series, with only 5 of 14 large calculated changes measured at half their size or more. One more measured contact gave no result, as its relaxation didn't settle. A later comparison, with one spectrum each of MoSSe, WSSe, PtTe₂, phosphorene, arsenene and PbI₂ (such as that of Sakano et al.), was worse: their hole barriers were 0.38 eV off (0.73 for phosphorene), and a change of channel 0.41 eV, against 0.73 for predicting none. Beyond those, only the dichalcogenides of Mo and W, PtSe₂, InSe and GaSe were compared. The other properties, the metallic compounds and most of the other contacts weren't.", "properties": {"electron barrier": {"bar": "missed, with an error of 0.23 eV in a change of contact in spectra, against 0.20 for predicting no change, though it met the bar in devices and, over all the spectra, for a change of channel", "least_change_taken_as_resolved": "0.45 eV"}, "hole barrier": {"bar": "missed, with an error of 0.23 eV in a change of contact in spectra, against 0.20 for predicting no change, though it met the bar in devices and, over all the spectra, for a change of channel", "least_change_taken_as_resolved": "0.45 eV"}}, "failed": {"a barrier's change between two contacts, against spectra": "an error in a change of 0.23 eV, against a bar of 0.40 and 0.20 for predicting no change, though it beat that against devices"}}, "limits": "This is an ideal, clean and static contact to an undoped sheet, unlike a metal that is evaporated straight onto one. The free sheet's edges are moved rigidly, which leaves out the contact's screening of the gap and the mixing of their states. Barriers read from transistors can be far lower. Only pure Fe, Co and Ni have spin, and no charge density wave is looked for, though a contact's free top layer can relax into one. The sheet can shift one thin slab's work function by up to about 0.3 eV.", "notes": ["its edges are moved with the potential at its middle, so once carriers enter a band that lies on one side, the barriers can be off by about 0.3 eV"], "definitions": "The electron barrier is the sheet's conduction edge less the Fermi level, and the hole barrier the Fermi level less its valence edge. The spacing is between the two facing planes of atoms. The work of separation parts the two without letting either relax.", "free_sheet": {"structure": "Janus 2H", "lattice_A": [3.237, 3.237], "ionisation_energy_eV": 5.588, "electron_affinity_eV": 3.641}, "values": {"electron_barrier_eV": 0.924, "hole_barrier_eV": 1.023, "work_function_of_slab_underside_eV": 5.34, "vacuum_level_change_on_adding_sheet_eV": -0.036, "rigid_work_of_separation_J_per_m2": 0.62, "spacing_between_outer_planes_A": 2.985}, "cells": [{"contact_thickness": "4 planes", "contact_strains": [-0.0154, -0.0154], "area_A2": 63.51, "weight": 0.5, "values": {"electron_barrier_eV": 0.939, "hole_barrier_eV": 1.008, "work_function_of_slab_underside_eV": 5.345, "vacuum_level_change_on_adding_sheet_eV": -0.025, "rigid_work_of_separation_J_per_m2": 0.588, "spacing_between_outer_planes_A": 3.015}, "largest_force_eV_per_A": 0.007, "structure_from_learned_potential": {"cell_A": [[-1.618, 8.409, 0.0], [-6.473, -5.606, 0.0], [0.0, 0.0, 28.03]], "symbols": ["Mo", "S", "Se", "Mo", "S", "Se", "Mo", "S", "Se", "Mo", "S", "Se", "Mo", "S", "Se", "Mo", "S", "Se", "Mo", "S", "Se", "Au", "Au", "Au", "Au", "Au", "Au", "Au", "Au", "Au", "Au", "Au", "Au", "Au", "Au", "Au", "Au", "Au", "Au", "Au", "Au", "Au", "Au", "Au", "Au", "Au", "Au", "Au", "Au", "Au", "Au", "Au", "Au", "Au", "Au", "Au", "Au"], "positions_A": [[-12.82, 0.083, 19.494], [-12.821, 1.952, 21.028], [-12.818, 1.952, 17.799], [-14.436, 2.886, 19.494], [-14.438, 4.754, 21.029], [-14.434, 4.756, 17.807], [-11.201, 2.885, 19.494], [-11.202, 4.753, 21.03], [-11.197, 4.754, 17.808], [-12.818, 5.688, 19.496], [-12.822, 7.558, 21.03], [-12.819, 7.556, 17.809], [-7.964, 2.886, 19.497], [-7.965, 4.755, 21.03], [-7.964, 4.756, 17.808], [-9.582, 5.69, 19.496], [-9.582, 7.559, 21.029], [-9.583, 7.56, 17.807], [-11.202, 8.492, 19.497], [-11.202, 10.361, 21.03], [-11.2, 10.359, 17.81], [-1.058, 5.605, 14.504], [-3.216, 3.742, 14.498], [-0.512, 2.806, 14.503], [-5.377, 1.871, 14.506], [-2.678, 0.943, 14.502], [0.021, 0.003, 14.491], [-4.831, -0.929, 14.524], [-2.136, -1.86, 14.504], [-4.29, -3.732, 14.503], [-7.013, 1.557, 12.002], [-2.697, 5.295, 12.002], [-6.473, -1.246, 12.002], [-4.855, 3.426, 12.002], [-2.158, 2.492, 12.002], [-5.934, -4.049, 12.002], [-4.316, 0.623, 12.002], [-1.618, -0.311, 12.002], [-3.776, -2.18, 12.002], [-6.473, 3.114, 9.52], [-2.158, 6.852, 9.52], [-5.934, 0.311, 9.52], [-4.316, 4.983, 9.52], [-1.618, 4.049, 9.52], [-5.394, -2.492, 9.52], [-3.776, 2.18, 9.52], [-1.079, 1.246, 9.52], [-3.237, -0.623, 9.52], [-4.316, -3.737, 7.0], [-6.473, -5.606, 7.0], [-5.394, 1.869, 7.0], [-2.158, -1.869, 7.0], [-1.079, 5.606, 7.0], [-4.855, -0.934, 7.0], [-3.237, 3.737, 7.0], [-7.013, -2.803, 7.0], [-2.697, 0.934, 7.0]]}, "structure_after_dft": {"cell_A": [[-1.618, 8.409, 0.0], [-6.473, -5.606, 0.0], [0.0, 0.0, 28.03]], "symbols": ["Mo", "S", "Se", "Mo", "S", "Se", "Mo", "S", "Se", "Mo", "S", "Se", "Mo", "S", "Se", "Mo", "S", "Se", "Mo", "S", "Se", "Au", "Au", "Au", "Au", "Au", "Au", "Au", "Au", "Au", "Au", "Au", "Au", "Au", "Au", "Au", "Au", "Au", "Au", "Au", "Au", "Au", "Au", "Au", "Au", "Au", "Au", "Au", "Au", "Au", "Au", "Au", "Au", "Au", "Au", "Au", "Au"], "positions_A": [[-12.819, 0.084, 19.255], [-12.817, 1.953, 20.776], [-12.818, 1.951, 17.561], [-14.434, 2.89, 19.254], [-14.436, 4.758, 20.778], [-14.425, 4.757, 17.561], [-11.197, 2.886, 19.254], [-11.197, 4.754, 20.779], [-11.194, 4.755, 17.562], [-12.815, 5.69, 19.257], [-12.818, 7.56, 20.78], [-12.82, 7.556, 17.562], [-7.961, 2.888, 19.253], [-7.963, 4.756, 20.778], [-7.966, 4.762, 17.56], [-9.581, 5.693, 19.256], [-9.579, 7.561, 20.779], [-9.581, 7.568, 17.561], [-11.2, 8.494, 19.257], [-11.197, 10.364, 20.778], [-11.201, 10.357, 17.561], [-1.089, 5.596, 14.553], [-3.236, 3.738, 14.535], [-0.525, 2.8, 14.545], [-5.404, 1.862, 14.553], [-2.698, 0.95, 14.544], [-0.003, -0.004, 14.52], [-4.852, -0.932, 14.58], [-2.162, -1.86, 14.542], [-4.305, -3.744, 14.542], [-7.013, 1.557, 12.101], [-2.697, 5.295, 12.101], [-6.473, -1.246, 12.101], [-4.855, 3.426, 12.101], [-2.158, 2.492, 12.101], [-5.934, -4.049, 12.101], [-4.316, 0.623, 12.101], [-1.618, -0.311, 12.101], [-3.776, -2.18, 12.101], [-6.473, 3.114, 9.702], [-2.158, 6.852, 9.702], [-5.934, 0.311, 9.702], [-4.316, 4.983, 9.702], [-1.618, 4.049, 9.702], [-5.394, -2.492, 9.702], [-3.776, 2.18, 9.702], [-1.079, 1.246, 9.702], [-3.237, -0.623, 9.702], [-4.316, -3.737, 7.249], [-6.473, -5.606, 7.249], [-5.394, 1.869, 7.249], [-2.158, -1.869, 7.249], [-1.079, 5.606, 7.249], [-4.855, -0.934, 7.249], [-3.237, 3.737, 7.249], [-7.013, -2.803, 7.249], [-2.697, 0.934, 7.249]]}}, {"contact_thickness": "5 planes", "contact_strains": [-0.0154, -0.0154], "area_A2": 63.51, "weight": 0.5, "values": {"electron_barrier_eV": 0.909, "hole_barrier_eV": 1.038, "work_function_of_slab_underside_eV": 5.335, "vacuum_level_change_on_adding_sheet_eV": -0.047, "rigid_work_of_separation_J_per_m2": 0.652, "spacing_between_outer_planes_A": 2.955}, "largest_force_eV_per_A": 0.003, "structure_from_learned_potential": {"cell_A": [[-1.618, 8.409, 0.0], [-6.473, -5.606, 0.0], [0.0, 0.0, 30.501]], "symbols": ["Mo", "S", "Se", "Mo", "S", "Se", "Mo", "S", "Se", "Mo", "S", "Se", "Mo", "S", "Se", "Mo", "S", "Se", "Mo", "S", "Se", "Au", "Au", "Au", "Au", "Au", "Au", "Au", "Au", "Au", "Au", "Au", "Au", "Au", "Au", "Au", "Au", "Au", "Au", "Au", "Au", "Au", "Au", "Au", "Au", "Au", "Au", "Au", "Au", "Au", "Au", "Au", "Au", "Au", "Au", "Au", "Au", "Au", "Au", "Au", "Au", "Au", "Au", "Au", "Au", "Au"], "positions_A": [[-12.824, 0.081, 21.965], [-12.824, 1.949, 23.499], [-12.822, 1.948, 20.271], [-14.44, 2.883, 21.964], [-14.442, 4.751, 23.5], [-14.438, 4.753, 20.279], [-11.205, 2.882, 21.966], [-11.205, 4.75, 23.5], [-11.2, 4.752, 20.28], [-12.822, 5.685, 21.967], [-12.825, 7.555, 23.5], [-12.823, 7.553, 20.28], [-7.967, 2.883, 21.968], [-7.968, 4.752, 23.5], [-7.967, 4.753, 20.28], [-9.586, 5.687, 21.967], [-9.586, 7.556, 23.5], [-9.586, 7.558, 20.279], [-11.205, 8.489, 21.968], [-11.206, 10.358, 23.501], [-11.203, 10.356, 20.281], [-1.057, 5.606, 16.975], [-3.215, 3.741, 16.97], [-0.512, 2.806, 16.974], [-5.375, 1.871, 16.976], [-2.676, 0.941, 16.972], [0.022, 0.003, 16.963], [-4.831, -0.929, 16.992], [-2.135, -1.861, 16.975], [-4.29, -3.732, 16.974], [-7.013, 1.557, 14.47], [-2.697, 5.295, 14.47], [-6.473, -1.246, 14.47], [-4.855, 3.426, 14.47], [-2.158, 2.492, 14.47], [-5.934, -4.049, 14.47], [-4.316, 0.623, 14.47], [-1.618, -0.311, 14.47], [-3.776, -2.18, 14.47], [-6.473, 3.114, 12.001], [-2.158, 6.852, 12.001], [-5.934, 0.311, 12.001], [-4.316, 4.983, 12.001], [-1.618, 4.049, 12.001], [-5.394, -2.492, 12.001], [-3.776, 2.18, 12.001], [-1.079, 1.246, 12.001], [-3.237, -0.623, 12.001], [-4.316, -3.737, 9.525], [-6.473, -5.606, 9.525], [-5.394, 1.869, 9.525], [-2.158, -1.869, 9.525], [-1.079, 5.606, 9.525], [-4.855, -0.934, 9.525], [-3.237, 3.737, 9.525], [-7.013, -2.803, 9.525], [-2.697, 0.934, 9.525], [-3.776, -2.18, 7.0], [-5.934, -4.049, 7.0], [-4.855, 3.426, 7.0], [-1.618, -0.311, 7.0], [-7.013, 1.557, 7.0], [-4.316, 0.623, 7.0], [-2.697, 5.295, 7.0], [-6.473, -1.246, 7.0], [-2.158, 2.492, 7.0]]}, "structure_after_dft": {"cell_A": [[-1.618, 8.409, 0.0], [-6.473, -5.606, 0.0], [0.0, 0.0, 30.501]], "symbols": ["Mo", "S", "Se", "Mo", "S", "Se", "Mo", "S", "Se", "Mo", "S", "Se", "Mo", "S", "Se", "Mo", "S", "Se", "Mo", "S", "Se", "Au", "Au", "Au", "Au", "Au", "Au", "Au", "Au", "Au", "Au", "Au", "Au", "Au", "Au", "Au", "Au", "Au", "Au", "Au", "Au", "Au", "Au", "Au", "Au", "Au", "Au", "Au", "Au", "Au", "Au", "Au", "Au", "Au", "Au", "Au", "Au", "Au", "Au", "Au", "Au", "Au", "Au", "Au", "Au", "Au"], "positions_A": [[-12.822, 0.082, 21.658], [-12.82, 1.951, 23.18], [-12.821, 1.949, 19.965], [-14.437, 2.888, 21.657], [-14.439, 4.756, 23.181], [-14.428, 4.755, 19.964], [-11.2, 2.884, 21.657], [-11.2, 4.752, 23.182], [-11.197, 4.753, 19.965], [-12.818, 5.688, 21.66], [-12.821, 7.558, 23.183], [-12.823, 7.554, 19.966], [-7.964, 2.886, 21.656], [-7.966, 4.753, 23.181], [-7.97, 4.76, 19.964], [-9.584, 5.691, 21.659], [-9.582, 7.559, 23.182], [-9.584, 7.566, 19.965], [-11.202, 8.492, 21.66], [-11.2, 10.361, 23.181], [-11.204, 10.354, 19.964], [-1.09, 5.596, 17.018], [-3.237, 3.738, 16.998], [-0.524, 2.8, 17.008], [-5.405, 1.861, 17.018], [-2.698, 0.951, 17.008], [-0.004, -0.004, 16.982], [-4.853, -0.932, 17.048], [-2.163, -1.859, 17.006], [-4.305, -3.745, 17.005], [-7.013, 1.557, 14.549], [-2.697, 5.295, 14.549], [-6.473, -1.246, 14.549], [-4.855, 3.426, 14.549], [-2.158, 2.492, 14.549], [-5.934, -4.049, 14.549], [-4.316, 0.623, 14.549], [-1.618, -0.311, 14.549], [-3.776, -2.18, 14.549], [-6.473, 3.114, 12.146], [-2.158, 6.852, 12.146], [-5.934, 0.311, 12.146], [-4.316, 4.983, 12.146], [-1.618, 4.049, 12.146], [-5.394, -2.492, 12.146], [-3.776, 2.18, 12.146], [-1.079, 1.246, 12.146], [-3.237, -0.623, 12.146], [-4.316, -3.737, 9.737], [-6.473, -5.606, 9.737], [-5.394, 1.869, 9.737], [-2.158, -1.869, 9.737], [-1.079, 5.606, 9.737], [-4.855, -0.934, 9.737], [-3.237, 3.737, 9.737], [-7.013, -2.803, 9.737], [-2.697, 0.934, 9.737], [-3.776, -2.18, 7.268], [-5.934, -4.049, 7.268], [-4.855, 3.426, 7.268], [-1.618, -0.311, 7.268], [-7.013, 1.557, 7.268], [-4.316, 0.623, 7.268], [-2.697, 5.295, 7.268], [-6.473, -1.246, 7.268], [-2.158, 2.492, 7.268]]}}], "notes_on_the_results": {"notes": ["the sheet is polar, so its ionisation energy and affinity are those of the side that faces the contact; on the free sheet's far side the vacuum level differs from that side's by +0.74 eV, in r²SCAN"]}, "run_times": ["starting structure from the learned potential PET-MAD, 2 runs (57 to 66 atoms): 43 to 46 s each on 16 vCPUs (AMD EPYC).", "r²SCAN+rVV10 relaxation in our DFT code, 2 runs (57 to 66 atoms): 814 to 1,057 s each on 16 vCPUs (AMD EPYC).", "r²SCAN+rVV10 single point in our DFT code, 2 runs (57 to 66 atoms): 229 to 262 s each on 16 vCPUs (AMD EPYC).", "r²SCAN+rVV10 single points on the whole and its two parts in our DFT code, 2 runs (57 to 66 atoms): 165 to 188 s each on 16 vCPUs (AMD EPYC)."]}